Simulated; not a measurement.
{"formula": "Pt3In2", "space_group": "P6_3/mmc", "property": "lattice thermal conductivity", "of": {"temperature_K": 300}, "method": {"name": "the phonons' Boltzmann equation with three-phonon, four-phonon and isotope scattering but none by electrons, and wave-like tunnelling between branches, on forces from r²SCAN", "program": "The DFT code, phono3py 4.13 and FourPhonon 1.3, with our own scripts for the force constants", "known_error": "In our test on six metals, against the lattice's part in published calculations that have the electrons' scattering, three came within 15% and three were about 2 to 4 times too high, and four carbides and nitrides that we checked for their high values were 4 to 9 times too high."}, "notes": ["The conductivity is a mean over directions, for the perfect lattice as it is at 0 K, whether or not that survives to this temperature.", "The force constants were fitted to the forces in 50 randomly displaced supercells, without the long-range forces of Born charges, which need a gap.", "In r²SCAN the crystal has no gap, or one of under 0.1 eV. Heat that electrons carry, which is most of a good metal's, is left out, and so is their scattering of phonons. In our test, InAs, InSb and black phosphorus, whose calculated gaps are under 0.1 eV, came within 13% of their measured conductivities. Cu, TiC and θ-TaN came within 15% of the lattice's part in published calculations that have that scattering, but W was 4 times as high. Al was about 2 to 3.5 times as high as published even without it. TiN, HfN, TaC and NbC, which were checked for their high values, were 4 to 9 times as high as published lattice parts.", "The strongest bonds set the cubic forces' share, which says little of a loosely held atom.", "The carriers' medians are weighted by the heat that each mode carries, and that of the free path needn't be the product of the other two. These medians follow whichever modes still carry the heat, so more scattering can raise them.", "Branches are counted from the lowest at each wavevector.", "The phonons' mesh has 405 wavevectors, and a listed mode's share of the heat is that of all its equivalent wavevectors together. The modes nearest Γ also stand for the longer waves that the mesh misses, so their shares, and those of the lowest frequencies, depend on the mesh.", "Tunnelling between branches is in the conductivity, and is left out of the shares of the heat and of the medians. Tunnelling isn't calculated again for any figure in grains, with one isotope or without four-phonon scattering.", "The grains' walls are taken to scatter every phonon.", "The heat capacity and the diffusivity too are the vibrations' alone.", "The supercells' electrons are smeared by 0.2 eV, which weakens any anomaly that comes from the Fermi surface.", "Wavevectors q are in the reciprocal axes of the conventional cell.", "The values leave out spin–orbit coupling."], "structure": {"cell": {"a": 5.612, "c": 13.825}, "sites": [["Pt", "12k", 0.1657, 0.3314, 0.0905], ["In", "2b", 0, 0, 0.25], ["In", "2c", "1/3", "2/3", 0.25], ["In", "4f", "1/3", "2/3", 0.5823]], "relaxed_in": "r²SCAN", "starting_structure": "a calculated one from the Materials Project"}, "values": {"conductivity_W_per_m_K": 2.4, "conductivity_by_axis_W_per_m_K": {"a": 2.7, "b": 2.7, "c": 1.9}, "isotopically_pure_conductivity_W_per_m_K": 2.4, "conductivity_in_100_nm_grains_W_per_m_K": 1.8, "lattice_thermal_diffusivity_mm2_per_s": 1.1, "isochoric_heat_capacity_MJ_per_m3_K": 2.13, "heat_carriers": {"median_free_path_nm": 23, "median_speed_km_per_s": 1.8, "median_lifetime_ps": 11, "percent_of_heat_capacity_that_carries_half_the_heat": 0.96}, "frequency_below_which_heat_is_carried_cm-1": {"50%": 37, "90%": 103}, "percent_of_heat_by_frequency_cm-1": {"0 to 20": 19, "20 to 40": 31, "40 to 60": 24, "60 to 80": 9, "80 to 100": 4, "100 to 120": 7, "over 120": 4}, "percent_of_heat_by_branch": {"1": 19, "2": 20, "3": 14, "4": 12, "5": 6, "6": 3, "7 to 60": 27}, "modes_that_carry_the_most_heat": [{"branch": 4, "at": "q = (1/9, 0, 1/5)", "equivalent_wavevectors": 12, "frequency_cm-1": 35, "speed_km_per_s": 3.9, "lifetime_ps": 20, "percent_of_heat": 7.2}, {"branch": 3, "at": "q = (1/9, 0, 0)", "equivalent_wavevectors": 6, "frequency_cm-1": 33, "speed_km_per_s": 4.2, "lifetime_ps": 25, "percent_of_heat": 6.4}, {"branch": 1, "at": "q = (1/9, 0, 1/5)", "equivalent_wavevectors": 12, "frequency_cm-1": 19, "speed_km_per_s": 1.9, "lifetime_ps": 47, "percent_of_heat": 4.2}, {"branch": 2, "at": "q = (1/9, 0, 0)", "equivalent_wavevectors": 6, "frequency_cm-1": 17, "speed_km_per_s": 2.0, "lifetime_ps": 67, "percent_of_heat": 4.0}, {"branch": 2, "at": "q = (1/9, 0, 1/5)", "equivalent_wavevectors": 12, "frequency_cm-1": 19, "speed_km_per_s": 2.2, "lifetime_ps": 32, "percent_of_heat": 3.8}, {"branch": 1, "at": "q = (1/9, 0, 0)", "equivalent_wavevectors": 6, "frequency_cm-1": 13, "speed_km_per_s": 1.7, "lifetime_ps": 61, "percent_of_heat": 2.7}, {"branch": 5, "at": "q = (1/9, 0, 2/5)", "equivalent_wavevectors": 12, "frequency_cm-1": 43, "speed_km_per_s": 3.2, "lifetime_ps": 15, "percent_of_heat": 2.7}, {"branch": 3, "at": "q = (0, 0, 1/5)", "equivalent_wavevectors": 2, "frequency_cm-1": 18, "speed_km_per_s": 3.7, "lifetime_ps": 50, "percent_of_heat": 2.0}], "heat_capacity_weighted_anharmonic_linewidth_percent_of_frequency": 2.8, "cubic_forces_at_classical_thermal_displacements_percent_of_harmonic": 19, "four_phonon_percent_of_heat_carrying_phonons_scattering": 6, "tunnelling_percent_of_conductivity": 7}, "ground_state": {"method": "r²SCAN", "program": "dft", "energy_above_hull_meV_per_atom": 0, "magnetic_order": "none"}, "notes_on_the_results": {"notes": ["The conductivity would be 6% higher without four-phonon scattering, and unchanged in the relaxation-time approximation.", "Our own correction for the longest sound waves, which phono3py's mesh samples poorly, gives 13% of the conductivity.", "A separate calculation of its harmonic spectrum, by frozen waves, found no imaginary mode at its own wavevectors."]}, "run_times": {"this_property": ["Drawing of randomly displaced supercells: 2 s on 4 vCPUs (AMD EPYC).", "r²SCAN single point, 54 runs: from 38 s (60 atoms, 20 k-points) to 3.2 min (100 atoms, 36 k-points) on 16 vCPUs, summing to 84 min.", "phono3py and FourPhonon, phonon Boltzmann transport with three-phonon scattering and randomly sampled four-phonon processes, after a fit of force constants to given forces (20 atoms, 405 three-phonon q-points): 3.9 min on 16 vCPUs (Intel Xeon).", "Together these used 23 vCPU-hours."]}}